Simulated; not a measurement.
{"formula": "Cs3RhO3", "space_group": "Cmcm", "property": "spin–orbit splittings at the band edges", "method": {"name": "r²SCAN with spin–orbit coupling", "program": "dft", "known_error": "In our tests on 11 semiconductors with no atom heavier than tellurium, r²SCAN's split-off energies were typically 5% under the measured ones (in Carrier and Wei, arXiv:cond-mat/0403409), while its gaps are usually too narrow, and its spin splittings have had only one test against measurement (Sakano et al., arXiv:1205.3005)."}, "notes": ["The bands, and so the gap, were made self-consistent with spin–orbit coupling, with no atom moved.", "The crystal has an inversion, which with time reversal keeps every level twofold, so no band's spins are split.", "Coordinates of k are in the reciprocal axes of the conventional cell."], "caution": "The crystal's structure or ground state is in some doubt; see the notes after the results.", "structure": {"cell": {"a": 9.601, "b": 11.923, "c": 6.056}, "sites": [["Cs", "4c", 0, 0.11, 0.25], ["Cs", "8g", 0.1953, 0.3868, 0.25], ["Rh", "4c", 0, 0.7079, 0.25], ["O", "4c", 0, 0.8626, 0.25], ["O", "8g", 0.1688, 0.636, 0.25]], "relaxed_in": "r²SCAN+rVV10", "starting_structure": "a calculated one from the Alexandria database"}, "values": {"r²SCAN_gap_without_the_coupling_eV": 1.05, "r²SCAN_gap_with_the_coupling_eV": 1.03, "valence_top_at": "zone-boundary point k = (0, 1, 0)", "conduction_bottom_at": "near k = (0.5, 0.5, 0.37)", "valence_spin_splitting_meV": 0, "valence_spin_splitting_coefficient_α_eV_Å": 0, "conduction_spin_splitting_meV": 0, "conduction_spin_splitting_coefficient_α_eV_Å": 0}, "ground_state": {"method": "r²SCAN+rVV10", "program": "dft", "energy_above_hull_meV_per_atom": 16, "magnetic_order": "none"}, "notes_on_the_results": {"notes": ["Without the coupling, neither edge is a threefold level that lies clear of the other bands, so no split-off energy is given.", "The remaining notes are on the crystal's structure and ground state.", "The crystal's relaxation began in space group P2_1/m with 14 atoms in the primitive cell, and ended within 0.03 Å of the higher symmetry of space group Cmcm.", "In our tests on compounds of Rh, Ir, Pd, Pt or Au with oxygen or a halogen, so narrow a gap in r²SCAN+rVV10 was typically 45 to 65% narrower than HSE06's, which may itself be too wide."]}, "run_times": {"this_property": ["r²SCAN single point (14 atoms, 24 k-points): 12 s on 4 vCPUs (Intel Xeon).", "r²SCAN single point (14 atoms, 120 k-points): 7 s on 16 vCPUs (AMD EPYC).", "r²SCAN single point with band energies, 2 runs (14 atoms, 24 k-points): 8 s (bands at 68 k-points) and 13 s (bands at 92 k-points) on 16 vCPUs (AMD EPYC).", "r²SCAN single point with band energies, 2 runs (14 atoms, 24 k-points): 13 s (bands at 8 k-points) and 22 s (bands at 31 k-points) on 4 vCPUs (Intel Xeon).", "r²SCAN+SOC single point with band energies (14 atoms, 24 k-points, with a search for the band edges over many further k-points): 11 s on 16 vCPUs (AMD EPYC).", "Together these used 14 vCPU-minutes."]}}